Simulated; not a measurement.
{"formula": "Sc3TiNi8", "space_group": "R3m", "property": "plasma frequency and Fermi velocity", "method": {"name": "r²SCAN", "program": "The DFT code and BoltzTraP2 26.3.1", "known_error": "In our tests on 28 metals, its plasma frequencies missed the measured ones by 13% in the median and were mostly too high, most of all in the magnets Fe and FeSn, at 1.7 and 2.6 times the measured."}, "notes": ["BoltzTraP2 interpolated the bands from 2480 irreducible k-points. The sums over the Fermi surface are at 300 K, without spin–orbit coupling. The plasma frequency is Drude's, unscreened. All electrons are taken to have one mean free path λ, which isn't calculated. Correlations that make electrons heavier are left out."], "values": {"plasma_frequency_eV": 2.71, "rms_fermi_velocity_1e5_m_per_s": 2.03, "resistivity_times_mean_free_path_1e-16_ohm_m2": 16.3, "lowest_plasma_frequency_eV": 2.36, "highest_plasma_frequency_eV": 2.87, "resistivity_times_mean_free_path_along_best_axis_1e-16_ohm_m2": 14.8, "resistivity_times_mean_free_path_along_worst_axis_1e-16_ohm_m2": 20.2}, "structure": {"cell": {"a": 4.805, "c": 23.573}, "sites": [["Sc", "3a", 0, 0, 0], ["Sc", "3a", 0, 0, 0.1265], ["Sc", "3a", 0, 0, 0.5035], ["Ti", "3a", 0, 0, 0.6267], ["Ni", "3a", 0, 0, 0.3141], ["Ni", "3a", 0, 0, 0.8139], ["Ni", "9b", 0.1661, 0.8339, 0.8988], ["Ni", "9b", 0.1675, 0.8325, 0.396]], "relaxed_in": "r²SCAN", "starting_structure": "a calculated one from the Alexandria database"}, "ground_state": {"method": "r²SCAN", "program": "dft", "energy_above_hull_meV_per_atom": 39, "magnetic_order": "none"}, "notes_on_the_results": {"notes": ["The plasma frequency is 2.87 eV in the ab plane and 2.36 along c, with a root mean square of 2.71. On their own k-mesh, these sums have 0.89 states per eV and atom at the Fermi level.", "The resistivity times λ is 14.8 × 10⁻¹⁶ Ω m² in the ab plane and 20.2 along c, with a harmonic mean of 16.3."]}, "run_times": {"this_property": ["r²SCAN single point with band energies (12 atoms, 256 k-points, bands at 58 k-points): 20 s on 4 vCPUs (AMD EPYC).", "r²SCAN single point with band energies, 11 runs (12 atoms, 256 k-points): from 13 s (bands at 144 k-points) to 65 s (bands at 827 k-points) on 16 vCPUs (AMD EPYC), summing to 6.0 min.", "BoltzTraP2, band interpolation and Boltzmann transport, 5 runs (12 atoms, 10 bands): from 4 s (58 irreducible k-points) to 49 s (2,480 irreducible k-points) on 4 vCPUs (AMD EPYC), summing to 71 s.", "Together these used 1.7 vCPU-hours."]}}